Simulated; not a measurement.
{"formula": "CuCdSnO4", "space_group": "Imma", "property": "electric field gradients and quadrupole couplings", "method": {"name": "r²SCAN+U (U = 3 eV on Cu)", "program": "dft", "known_error": "In our tests on 74 crystals, none a known magnet or with a U, 83 quadrupole couplings lay typically 10% from the measured ones, but small ones can be far off, and in four salts with nearly degenerate d orbitals Fe's Mössbauer splittings were mostly 1.6 to 3 times too large."}, "notes": ["The gradients are for atoms at rest. Vzz is the tensor's principal value of largest size. A coupling is the size of eQVzz/h, for the isotope's tabulated quadrupole moment Q (Stone, IAEA, INDC(NDS)-0833, 2021). A site's number counts its element's sites in the structure's order.", "Spin–orbit coupling is left out, which can move the gradients at and beside Sn. In our tests it moved some heavy elements' by next to nothing, and Bi's in Bi₂Se₃ by over half.", "The gradients are those of the magnetic state, whose order, uneven filling of the orbitals or slight distortion can give a site a gradient or an asymmetry that the structure's symmetry forbids. Where it makes a site's atoms differ, the largest is given. An NQR line leaves out the hyperfine field of that order, which would split it.", "The remaining notes are on the crystal's structure and ground state.", "In our tests on ten oxides and oxychlorides of divalent Cu, the gap in r²SCAN with a U missed measured ones by 0.4 eV on average, and was from 1.0 too narrow to 0.4 too wide.", "r²SCAN+U can choose the wrong magnetic order, or give one to a crystal that really has none."], "caution": "The crystal's structure or ground state is in some doubt; see the notes after the results.", "values": {"sites": {"Cu": {"Vzz_1e21_V_per_m2": -16.2, "asymmetry": 0.17, "Vzz_axis": "at 89° to its shortest bond (to O)", "isotope": "63Cu", "quadrupole_coupling_size_MHz": 85.9, "highest_NQR_line_MHz": 43.2}, "Cd": {"Vzz_1e21_V_per_m2": -3.17, "asymmetry": 0.61}, "Sn": {"Vzz_1e21_V_per_m2": -6.17, "asymmetry": 0.47}, "O1": {"Vzz_1e21_V_per_m2": 1.56, "asymmetry": 0.6, "isotope": "17O", "quadrupole_coupling_size_MHz": 0.966, "highest_NQR_line_MHz": 0.273}, "O2": {"Vzz_1e21_V_per_m2": -5.85, "asymmetry": 0.43, "isotope": "17O", "quadrupole_coupling_size_MHz": 3.62, "highest_NQR_line_MHz": 1.05}}}, "structure": {"cell": {"a": 5.939, "b": 6.261, "c": 9.612}, "sites": [["Cu", "4c", 0.25, 0.25, 0.25], ["Cd", "4e", 0, 0.25, 0.6576], ["Sn", "4a", 0, 0, 0], ["O", "8h", 0, 0.0406, 0.216], ["O", "8i", 0.227, 0.25, 0.9917]], "relaxed_in": "r²SCAN+U (U = 3 eV on Cu)", "starting_structure": "a calculated one from the Alexandria database"}, "ground_state": {"method": "r²SCAN+U", "program": "dft", "energy_above_hull_meV_per_atom": 21, "magnetic_order": "antiferromagnetic"}, "notes_on_the_results": {"notes": ["By Löwdin's projections, Cu's d orbitals hold 9.28 electrons, and dxy + dx²−y² − (dxz + dyz)/2 − dz² is −0.65, with z along the axis of Vzz. These counts move charge from anions to cations, so they compare only between sites with like neighbours, and to about 0.03 electron. A positive imbalance makes Vzz more positive, but uneven p orbitals, which aren't counted, often outweigh it.", "The remaining notes are on the crystal's structure and ground state.", "The electrons with a U may settle in several states, and this is the lowest that a search found in this cell."]}, "run_times": {"this_property": ["r²SCAN+U single point with electric field gradients (28 atoms, 128 k-points, spin-polarised): 84 s on 16 vCPUs (Intel Xeon).", "r²SCAN+U single point (28 atoms, 128 k-points, spin-polarised): 1.8 min on 16 vCPUs (Intel Xeon).", "Together these used 51 vCPU-minutes."]}}